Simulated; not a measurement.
{"property": "core-level binding energies and their shifts (XPS)", "surface": "bare RuAl(110)", "species": "Co(CO)3(NO) (tricarbonyl(nitrosyl)cobalt), after a reaction on the surface. It is split into C2CoNO3 (bonded to the surface's Al and Ru) and CO (bonded to the surface's Ru). Within the adsorbate 1 Co–C bond opened.", "structure_from": "r²SCAN+rVV10 in our DFT code relaxed it, after a search with a learned potential. That search was for the whole adsorbate and met this product on the way, so other products may lie lower, and the barrier to it wasn't calculated. In that functional it lies at -4.69 eV from the clean slab and the free adsorbate.", "series": ["Core levels of the products of the adsorption of compounds of Co on bare RuAl(110), changing the ligands", "Core levels of the products of the adsorption of Co(CO)3(NO) on bare silicides and aluminides, changing the compound"], "slab": "The slab was cut from the bulk crystal, with 4 atomic layers. The lowest 2 are held at the bulk's places. Here its cell has 32 Ru, 32 Al, Co, 3 C, 4 O and N in all, on 1.00 nm², which makes 1.00 of the added species per nm².", "definition": "A binding energy is the energy that takes one electron out of that atom's core shell, with the other electrons relaxed and the nuclei held, as in the main line of an X-ray photoelectron spectrum (XPS). It counts from the Fermi level. For a shift from a gas, the clean face's work function is added. A shift is this line less the other, so that a positive one is a higher binding energy. Its initial-state part is the change in the depth of the shell's Kohn–Sham level without a hole, and its final-state part is the rest, which is negative where the hole is better screened. Satellites, multiplets and vibrations are left out.", "method": "Plane-wave PAW DFT in VASP 6.6.1, in r²SCAN, RPBE and PBEsol, all on that one structure, with a cutoff of 450 eV, real-space projectors, Gaussian smearing of 0.15 eV, a Γ-centred 3×3 mesh, and the Coulomb kernel cut off across the vacuum. The PAW files are Ru, Al_GW, Co, C, O and N_GW. Each energy is the difference of two self-consistent total energies, with and without the hole (ΔSCF). The hole is spherical and has no spin, and the rest of the core is frozen. The runs have no spin. The electron goes to the Fermi level. Our own classical correction, for a charge and its mirror image with the calculated dipole, takes out the repulsion of the hole's periodic images. Charges are Bader's, from critic2, and count the hole's own. They're only a rough guide to a shift, since a hole makes its atom's basin swell, and the border between two atoms of one element moves easily. So a species' gain of Bader electrons overstates what the hole draws from the slab, most of all where its atom is bonded to the surface. A bond here is a distance within about 0.4 Å of the sum of two covalent radii.", "scale": "The calculation gives only differences, so each functional is made to match one measured line of each element, which no shift depends on: Co 2p3/2 at 778.06 eV from the Fermi level in CoTe₂ (as given by Shelke et al., 2025); O 1s at 539.9 eV in H2O gas (as given by Ozaki et al., 2016); N 1s at 405.52 eV in NH3 gas (as given by Jana and Herbert, 2023); C 1s at 290.84 eV in CH4 gas (as given by Wang and Chong, 2025); Ru 3d5/2 at 280 eV from the Fermi level in ruthenium (as given by the X-Ray Data Booklet); Al 2p3/2 at 72.7 eV from the Fermi level in aluminium (as given by Preobrajenski et al., 2021).", "known_errors": "Our lab check was on faces of metals, clean and with atoms or small molecules. r²SCAN missed 19 measured shifts of the substrate's own top atoms by 0.07 eV on average, or 20% of their mean size (RPBE by 0.06 eV and PBEsol by 0.06 eV), and by 0.1 at most, and had the right sign in 15 of the 15 of 0.2 eV or more. It missed 34 binding energies by 0.20 eV on average, or 0.05% (RPBE by 0.26 eV and PBEsol by 0.27 eV), and by 0.7 at most. In a change of those from one species or surface to another it missed by 0.29 eV, or 23% of the changes' mean size. That met our own marks. It had no case like this one, with such a species on this sort of substrate, so these values' errors may be larger. A transition metal's own line in a compound is less sure: r²SCAN missed 6 measured shifts of Ti, Cr, Fe and Co between gases by 0.45 eV on average, or 18% (HSE06 by 0.30 eV). The scale of Co, Ru and Al is set in a metallic crystal, and carries over to other materials less well. On such scales r²SCAN's binding energies of gases were off from measurements by -0.1 to +0.1 eV for Sn, -1.2 to -0.3 eV for Ti, -1.1 to -0.3 eV for Cr, +0.3 to +0.4 eV for Fe and +0.2 to +0.9 eV for Co (at most 0.3%), and no other element was tested. A distance between such a line and another element's has that error too, and shifts between like compounds should be surer. On the molecules by which we chose the PAW files, r²SCAN's shifts differed on average from those of all-electron PySCF, whose whole core relaxes, by 0.04 eV for Co (5%; 2 molecules; 0.17 eV in the final-state part alone), 0.03 eV for O (2%; 8 molecules; 0.05 eV in the final-state part alone), 0.04 eV for N (1%; 8 molecules; 0.02 eV in the final-state part alone), 0.05 eV for C (1%; 10 molecules; 0.03 eV in the final-state part alone), 0.34 eV for Ru (5%; 3 molecules; 0.07 eV in the final-state part alone) and 0.15 eV for Al (6%; 6 molecules; 0.09 eV in the final-state part alone). In tests on Al, Cu or Ru, a line moved by 0.02 eV on average and 0.07 at most with the holes twice as far apart, at the same coverage (6 holes, in PBEsol); by 0.01 eV on average and 0.02 at most with a finer k-mesh (6 holes, in PBEsol); by 0.04 eV on average and 0.14 at most with a cutoff of 600 eV and exact projectors (6 holes, in r²SCAN). At the top of a tall species the holes' distance moved one by 0.11 eV. No thicker slab of a metal was tested. No shift of a surface species from a free molecule was checked against measurements, and such a one also has the error of the face's vacuum level. The lines are for this coverage, and include the field of the species in the other cells. In three PBEsol tests outside metals, a quarter of the coverage moved a line by 0.14 to 0.37 eV, or 14 to 27% of the species' change to the vacuum level. A line also depends on its structure: bonds 0.02 Å shorter moved one molecule's Hf 4f by 0.22 eV.", "not_calculated": "The lines of 2 further sorts of atom in or beside the species.", "substrate": {"about": "Its own lines are of a hole in a supercell of 128 atoms of the bulk crystal, at the slab's calculated lattice. The scales' crystals have lattices of their own, so even a pure metal's line can differ a little from the one that sets its scale.", "binding_energy_eV": {"Ru 3d5/2": {"r²SCAN": 278.67, "RPBE": 278.71, "PBEsol": 278.68}, "Al 2p3/2": {"r²SCAN": 71.62, "RPBE": 71.71, "PBEsol": 71.67}}, "clean_face's_work_function_eV": {"r²SCAN": 4.75, "RPBE": 4.58, "PBEsol": 4.8}, "work_function_with_the_species_in_r²SCAN_eV": 5.57}, "lines": [{"line": "Co 2p3/2", "atom": "Co1", "which_is": "Co in C2CoNO3, bonded to 2 C and N, and to 2 Al of the surface", "atoms_like_it_with_itself": 1, "bond_lengths_ang": {"C": [1.76, 1.92], "N": [1.8], "surface Al": [2.41, 2.52]}, "height_over_the_clean_face's_outermost_heavy_atom_ang": 1.8, "binding_energy_eV": {"r²SCAN": 778.7, "RPBE": 778.74, "PBEsol": 778.75}, "shifts": [{"from": "free Co(CO)3(NO)'s Co bonded to N and 3 C", "eV": {"r²SCAN": -4.32, "RPBE": -4.25, "PBEsol": -4.14}, "initial-state_part_in_r²SCAN_eV": -1.55, "final-state_part_in_r²SCAN_eV": -2.77}], "in_r²SCAN": {"bader_charge_without_and_with_the_hole_e": [0.09, 0.08], "species'_gain_of_bader_electrons_with_the_hole": 0.85, "correction_for_the_hole's_images_already_included_eV": 0.0}}, {"line": "O 1s", "atom": "O2", "which_is": "O in C2CoNO3, bonded to C, and to Ru of the surface", "atoms_like_it_with_itself": 1, "bond_lengths_ang": {"C": [1.22], "surface Ru": [2.3]}, "height_over_the_clean_face's_outermost_heavy_atom_ang": 2.2, "binding_energy_eV": {"r²SCAN": 530.87, "RPBE": 530.9, "PBEsol": 531.05}, "shifts": [{"from": "free Co(CO)3(NO)'s O bonded to C", "eV": {"r²SCAN": -4.47, "RPBE": -4.38, "PBEsol": -4.24}, "initial-state_part_in_r²SCAN_eV": -1.04, "final-state_part_in_r²SCAN_eV": -3.43}], "in_r²SCAN": {"bader_charge_without_and_with_the_hole_e": [-1.13, -0.76], "species'_gain_of_bader_electrons_with_the_hole": 0.91, "correction_for_the_hole's_images_already_included_eV": 0.0}}, {"line": "N 1s", "atom": "N3", "which_is": "N in C2CoNO3, bonded to O and Co, and to Ru of the surface", "atoms_like_it_with_itself": 1, "bond_lengths_ang": {"O": [1.19], "Co": [1.8], "surface Ru": [1.91]}, "height_over_the_clean_face's_outermost_heavy_atom_ang": 2.1, "binding_energy_eV": {"r²SCAN": 399.97, "RPBE": 399.94, "PBEsol": 400.17}, "shifts": [{"from": "free Co(CO)3(NO)'s N bonded to O and Co", "eV": {"r²SCAN": -3.8, "RPBE": -3.71, "PBEsol": -3.61}, "initial-state_part_in_r²SCAN_eV": -0.77, "final-state_part_in_r²SCAN_eV": -3.03}], "in_r²SCAN": {"bader_charge_without_and_with_the_hole_e": [0.01, -0.41], "species'_gain_of_bader_electrons_with_the_hole": 1.04, "correction_for_the_hole's_images_already_included_eV": 0.0}}, {"line": "C 1s", "atom": "C4", "which_is": "C in C2CoNO3, bonded to O and Co, and to 2 Ru and Al of the surface", "atoms_like_it_with_itself": 1, "bond_lengths_ang": {"O": [1.22], "Co": [1.92], "surface Ru": [1.97, 2.44], "surface Al": [2.35]}, "height_over_the_clean_face's_outermost_heavy_atom_ang": 1.6, "binding_energy_eV": {"r²SCAN": 285.3, "RPBE": 285.28, "PBEsol": 285.48}, "shifts": [{"from": "free Co(CO)3(NO)'s C bonded to O and Co", "eV": {"r²SCAN": -3.83, "RPBE": -3.65, "PBEsol": -3.56}, "initial-state_part_in_r²SCAN_eV": -0.33, "final-state_part_in_r²SCAN_eV": -3.5}], "in_r²SCAN": {"bader_charge_without_and_with_the_hole_e": [0.41, -0.28], "species'_gain_of_bader_electrons_with_the_hole": 1.07, "correction_for_the_hole's_images_already_included_eV": 0.0}}, {"line": "C 1s", "atom": "C5", "which_is": "C in CO, bonded to O, and to Ru of the surface", "atoms_like_it_with_itself": 1, "bond_lengths_ang": {"O": [1.15], "surface Ru": [1.87]}, "height_over_the_clean_face's_outermost_heavy_atom_ang": 2.0, "binding_energy_eV": {"r²SCAN": 285.62, "RPBE": 285.49, "PBEsol": 285.7}, "shifts": [{"from": "free Co(CO)3(NO)'s C bonded to O and Co", "eV": {"r²SCAN": -3.5, "RPBE": -3.44, "PBEsol": -3.35}, "initial-state_part_in_r²SCAN_eV": -0.65, "final-state_part_in_r²SCAN_eV": -2.85}], "in_r²SCAN": {"bader_charge_without_and_with_the_hole_e": [0.91, 0.23], "species'_gain_of_bader_electrons_with_the_hole": 1.1, "correction_for_the_hole's_images_already_included_eV": 0.0}}, {"line": "O 1s", "atom": "O6", "which_is": "O in C2CoNO3, bonded to N", "atoms_like_it_with_itself": 1, "bond_lengths_ang": {"N": [1.19]}, "height_over_the_clean_face's_outermost_heavy_atom_ang": 3.1, "binding_energy_eV": {"r²SCAN": 531.0, "RPBE": 531.07, "PBEsol": 531.19}, "shifts": [{"from": "free Co(CO)3(NO)'s O bonded to N", "eV": {"r²SCAN": -4.5, "RPBE": -4.47, "PBEsol": -4.41}, "initial-state_part_in_r²SCAN_eV": -1.55, "final-state_part_in_r²SCAN_eV": -2.95}], "in_r²SCAN": {"bader_charge_without_and_with_the_hole_e": [-0.45, -0.46], "species'_gain_of_bader_electrons_with_the_hole": 0.99, "correction_for_the_hole's_images_already_included_eV": 0.0}}, {"line": "O 1s", "atom": "O7", "which_is": "O in CO, bonded to C", "atoms_like_it_with_itself": 1, "bond_lengths_ang": {"C": [1.15]}, "height_over_the_clean_face's_outermost_heavy_atom_ang": 3.1, "binding_energy_eV": {"r²SCAN": 531.69, "RPBE": 531.7, "PBEsol": 531.78}, "shifts": [{"from": "free Co(CO)3(NO)'s O bonded to C", "eV": {"r²SCAN": -3.64, "RPBE": -3.58, "PBEsol": -3.5}, "initial-state_part_in_r²SCAN_eV": -1.04, "final-state_part_in_r²SCAN_eV": -2.6}], "in_r²SCAN": {"bader_charge_without_and_with_the_hole_e": [-1.15, -0.72], "species'_gain_of_bader_electrons_with_the_hole": 0.99, "correction_for_the_hole's_images_already_included_eV": -0.01}}, {"line": "C 1s", "atom": "C8", "which_is": "C in C2CoNO3, bonded to O and Co", "atoms_like_it_with_itself": 1, "bond_lengths_ang": {"O": [1.14], "Co": [1.76]}, "height_over_the_clean_face's_outermost_heavy_atom_ang": 3.4, "binding_energy_eV": {"r²SCAN": 285.77, "RPBE": 285.6, "PBEsol": 285.8}, "shifts": [{"from": "free Co(CO)3(NO)'s C bonded to O and Co", "eV": {"r²SCAN": -3.36, "RPBE": -3.34, "PBEsol": -3.25}, "initial-state_part_in_r²SCAN_eV": -0.59, "final-state_part_in_r²SCAN_eV": -2.77}], "in_r²SCAN": {"bader_charge_without_and_with_the_hole_e": [1.01, 0.38], "species'_gain_of_bader_electrons_with_the_hole": 0.99, "correction_for_the_hole's_images_already_included_eV": -0.01}}, {"line": "Ru 3d5/2", "atom": "Ru9", "which_is": "surface Ru bonded to 6 Al and 4 Ru, and to O and C of the species", "atoms_like_it_with_itself": 1, "bond_lengths_ang": {"Al": [2.55, 2.59, 2.59, 2.6, 2.64, 2.64], "Ru": [2.9, 3.02, 3.02, 3.05], "species O": [2.3], "species C": [2.44]}, "height_over_the_clean_face's_outermost_heavy_atom_ang": 0.1, "binding_energy_eV": {"r²SCAN": 278.76, "RPBE": 278.79, "PBEsol": 278.79}, "shifts": [{"from": "the substrate's own line", "eV": {"r²SCAN": 0.1, "RPBE": 0.08, "PBEsol": 0.1}, "initial-state_part_in_r²SCAN_eV": 0.22, "final-state_part_in_r²SCAN_eV": -0.12}], "in_r²SCAN": {"bader_charge_without_and_with_the_hole_e": [-1.43, -1.31], "correction_for_the_hole's_images_already_included_eV": 0.0}}, {"line": "Al 2p3/2", "atom": "Al10", "which_is": "surface Al bonded to 6 Ru and 3 Al, and to C and Co of the species", "atoms_like_it_with_itself": 1, "bond_lengths_ang": {"Ru": [2.45, 2.51, 2.54, 2.56, 2.64, 2.66], "Al": [2.81, 2.91, 2.95], "species C": [2.35], "species Co": [2.52]}, "height_over_the_clean_face's_outermost_heavy_atom_ang": -0.1, "binding_energy_eV": {"r²SCAN": 72.02, "RPBE": 72.11, "PBEsol": 72.08}, "shifts": [{"from": "the substrate's own line", "eV": {"r²SCAN": 0.4, "RPBE": 0.4, "PBEsol": 0.41}, "initial-state_part_in_r²SCAN_eV": 0.52, "final-state_part_in_r²SCAN_eV": -0.12}], "in_r²SCAN": {"bader_charge_without_and_with_the_hole_e": [1.95, 0.54], "correction_for_the_hole's_images_already_included_eV": 0.0}}, {"line": "Ru 3d5/2", "atom": "Ru11", "which_is": "surface Ru bonded to 6 Al and 4 Ru, and to N of the species", "atoms_like_it_with_itself": 1, "bond_lengths_ang": {"Al": [2.56, 2.6, 2.61, 2.64, 2.75, 2.77], "Ru": [2.96, 3.08, 3.1, 3.11], "species N": [1.91]}, "height_over_the_clean_face's_outermost_heavy_atom_ang": 0.2, "binding_energy_eV": {"r²SCAN": 279.34, "RPBE": 279.33, "PBEsol": 279.3}, "shifts": [{"from": "the substrate's own line", "eV": {"r²SCAN": 0.67, "RPBE": 0.62, "PBEsol": 0.62}, "initial-state_part_in_r²SCAN_eV": 0.66, "final-state_part_in_r²SCAN_eV": 0.01}], "in_r²SCAN": {"bader_charge_without_and_with_the_hole_e": [-1.15, -1.11], "correction_for_the_hole's_images_already_included_eV": 0.0}}, {"line": "Ru 3d5/2", "atom": "Ru12", "which_is": "surface Ru bonded to 6 Al and 4 Ru, and to C of the species", "atoms_like_it_with_itself": 2, "bond_lengths_ang": {"Al": [2.59, 2.6, 2.6, 2.61, 2.66, 2.7], "Ru": [2.9, 2.99, 3.04, 3.05], "species C": [1.97]}, "height_over_the_clean_face's_outermost_heavy_atom_ang": 0.1, "binding_energy_eV": {"r²SCAN": 279.05, "RPBE": 279.07, "PBEsol": 279.04}, "shifts": [{"from": "the substrate's own line", "eV": {"r²SCAN": 0.39, "RPBE": 0.36, "PBEsol": 0.36}, "initial-state_part_in_r²SCAN_eV": 0.38, "final-state_part_in_r²SCAN_eV": 0.01}], "in_r²SCAN": {"bader_charge_without_and_with_the_hole_e": [-1.27, -1.23], "correction_for_the_hole's_images_already_included_eV": 0.0}}], "agreement_of_the_functionals": {"shifts_whose_sign_they_agree_on": 11, "shifts_whose_sign_they_disagree_on": 0, "other_shifts_within_0.1_eV_of_zero_in_one_or_more": 1, "their_mean_span": "0.12 eV, or 4% of the shifts' mean size"}, "clean_face's_top_atoms'_binding_energies_in_r²SCAN_eV": ["Ru bonded to 6 Al and 4 Ru, 0.0 Å deep: 278.53", "Al bonded to 6 Ru and 4 Al, 0.0 Å deep: 71.71", "Al bonded to 8 Ru and 6 Al, 2.1 Å deep: 71.68", "Ru bonded to 8 Al and 6 Ru, 2.1 Å deep: 278.81"], "structure": {"about": "In Å, with z along the outward normal. The atoms with lines are numbered, and the rest of the species and the slab's nearest atoms follow.", "cell_ang": [[11.907, 0.0, 0.0], [-5.954, 8.42, 0.0], [0.0, 0.0, 21.0]], "atoms": ["Co1 0.00 0.00 0.00", "O2 -2.20 -1.80 0.39", "N3 -0.04 1.78 0.30", "C4 -1.20 -1.48 -0.23", "C5 -3.21 1.84 0.14", "O6 -0.05 2.49 1.25", "O7 -3.26 1.70 1.28", "C8 0.60 -0.62 1.53", "Ru9 -2.99 -2.16 -1.73", "Al10 -1.60 0.07 -1.94", "Ru11 -0.01 2.05 -1.59", "Ru12 -0.09 -2.11 -1.73", "O 1.03 -1.06 2.49", "Ru -3.10 2.10 -1.71", "Al 1.53 -0.08 -1.86", "Ru -3.03 -0.05 -3.93", "Ru -0.03 -0.04 -3.90", "Al -4.49 -4.23 -1.82", "Al -4.50 -0.06 -1.83", "Al -1.51 -4.29 -1.86", "Al 1.41 -4.22 -1.82", "Al -1.54 -2.15 -3.89", "Al -1.54 4.15 -1.82", "Al -4.51 -2.16 -3.90", "Al 1.47 -2.16 -3.94", "Al 1.46 2.06 -3.92", "Al -1.53 2.07 -3.91", "Ru 2.94 2.07 -1.85", "Ru -3.02 -4.25 -3.92", "Ru -6.01 -2.15 -1.83", "Ru 2.95 -2.17 -1.83", "Ru -0.04 -4.24 -3.92", "Ru -0.04 4.14 -3.88", "Ru -0.05 -6.37 -1.83"]}, "run_times": ["the ground state of a slab in VASP, in PBEsol and then RPBE and then r²SCAN (73 atoms): 757 s on 16 vCPUs (AMD EPYC).", "a core hole of a slab in VASP, in PBEsol and then RPBE and then r²SCAN, 12 runs (73 atoms): 703 to 1,984 s each on 16 vCPUs (AMD EPYC, Intel Xeon)."]}